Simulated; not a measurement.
{"formula": "Rb2SrCu3F12", "space_group": "C2/m", "property": "plasma frequency and Fermi velocity", "method": {"name": "r²SCAN", "program": "The DFT code and BoltzTraP2 26.3.1", "known_error": "In our tests on 28 metals, its plasma frequencies missed the measured ones by 13% in the median and were mostly too high, most of all in the magnets Fe and FeSn, at 1.7 and 2.6 times the measured."}, "notes": ["BoltzTraP2 interpolated the bands from 1630 irreducible k-points. The sums over the Fermi surface are at 300 K, without spin–orbit coupling. The plasma frequency is Drude's, unscreened. All electrons are taken to have one mean free path λ, which isn't calculated. Correlations that make electrons heavier are left out.", "These are the figures of the magnetic order that is given, and can change much with that order.", "The remaining notes are on the crystal's structure and ground state.", "A non-collinear magnetic order, of which none was calculated, may be lower.", "Without a U, r²SCAN can turn an insulating oxide or halide with moments into a metal.", "r²SCAN can give a metal moments that are too large, or that the real one lacks, and can choose the wrong order."], "caution": "Some of these results are doubtful; see the notes after them.", "structure": {"cell": {"a": 12.007, "b": 7.435, "c": 7.201, "beta": 123.44}, "sites": [["Rb", "4i", 0.4026, 0, 0.6386], ["Sr", "2a", 0, 0, 0], ["Cu", "2c", 0, 0, 0.5], ["Cu", "4e", 0.25, 0.25, 0], ["F", "4i", 0.1193, 0, 0.4096], ["F", "4i", 0.2655, 0, 0.1034], ["F", "8j", 0.0952, 0.1891, 0.7126], ["F", "8j", 0.1345, 0.2823, 0.0927]], "relaxed_in": "r²SCAN", "starting_structure": "a calculated one from the Alexandria database"}, "values": {"plasma_frequency_eV": 1.16, "rms_fermi_velocity_1e5_m_per_s": 1.85, "resistivity_times_mean_free_path_1e-16_ohm_m2": 82.0, "lowest_plasma_frequency_eV": 0.03, "highest_plasma_frequency_eV": 1.84, "resistivity_times_mean_free_path_along_best_axis_1e-16_ohm_m2": 38.7, "resistivity_times_mean_free_path_along_worst_axis_1e-16_ohm_m2": null, "spin_polarisation_of_current_percent": -62}, "ground_state": {"method": "r²SCAN", "program": "dft", "energy_above_hull_meV_per_atom": 1, "magnetic_order": "ferrimagnetic", "kind_of_order_is_decided_in_this_method": false}, "notes_on_the_results": {"notes": ["The plasma frequency is 1.84 eV along b, 0.80 at 19° from the normal to the ab plane and 0.03 at 19° from a, with a root mean square of 1.16.", "The resistivity times λ is 38.7 × 10⁻¹⁶ Ω m² along b, 93.2 at 19° from the normal to the ab plane and 45000 at 19° from a, with a harmonic mean of 82.0. A product of over 999 isn't given as a value, since it is only rough, and the k-mesh's noise can make it far too low.", "The mean plasma frequency is 0.51 eV for the majority spin and 1.04 eV for the minority spin, which add in squares. In these sums the two spins have 0.16 and 0.07 states per eV and atom, with root-mean-square velocities of 0.96 and 3.07 × 10⁵ m/s. With one relaxation time, the current's spin polarisation is 62%, in favour of the minority spin.", "A plasma frequency under 0.2 eV may be mostly the k-mesh's noise.", "The remaining notes are on the crystal's structure and ground state.", "The crystal's relaxation began in space group R-3m with 18 atoms in the primitive cell, and didn't keep that symmetry.", "The magnetic order is undecided, since the lowest states are too close to rank with confidence.", "The ground state's Fermi level lies about 0.5 eV above a gap of about 0.4 eV, with 1 electron between them for every 18 atoms."]}, "run_times": {"this_property": ["r²SCAN single point with band energies, 11 runs (18 atoms, 400 k-points, spin-polarised): from 23 s (bands at 88 k-points) to 2.6 min (bands at 320 k-points) on 16 vCPUs, summing to 15 min.", "BoltzTraP2, band interpolation and Boltzmann transport, 4 runs (18 atoms, 3 bands): from 4 s (88 irreducible k-points) to 18 s (1,630 irreducible k-points) on 4 vCPUs (AMD EPYC), summing to 31 s.", "Together these used 4.2 vCPU-hours."]}}